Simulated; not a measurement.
{"formula": "V3PdN", "space_group": "Cmcm", "property": "relaxed structure and formation energy", "method": {"name": "r²SCAN", "program": "dft", "known_error": "On magnetic metals in our tests, it missed measured formation enthalpies by 0.08 eV per atom and volumes by 2% on average. Its competing phases and elements may have used any of our builds. Put on one zero, their energies agreed within 0.13 meV per atom in nine of ten, but about one magnetic run in fifty ended in another state."}, "notes": ["A learned potential took the relaxation's first steps, and DFT finished it. No distortion of lower symmetry was looked for, except any that an order of spins or orbitals brings, so the crystal may be unstable against one.", "The hull is built from a list of measured and predicted phases of these elements, in the same method. Most of those were relaxed by a learned potential and then loosely by DFT, which in a few left the potential's cell as it was.", "In our tests the cohesive energies of 22 transition metals missed by 0.4 eV per atom on average, and a compound carries its elements' errors in proportion.", "The states at the Fermi level are averaged over about 0.1 eV.", "A label such as V1 counts that element's sites, in the structure's order.", "The formation energy is relative to bcc V, fcc Pd (ferromagnetic in r²SCAN, unlike the real metal; the moments lower that metal by about 10 meV per Pd atom) and N₂ molecules.", "Our list of phases has no other structure of this formula, so none was compared.", "r²SCAN can give a metal moments that are too large, or that the real one lacks, and can choose the wrong order."], "caution": "Some of these results are doubtful; see the notes after them.", "values": {"formation_energy_eV_per_atom": -0.66, "energy_above_hull_meV_per_atom": 100, "cohesive_energy_eV_per_atom": 5.24, "band_gap_eV": 0.0, "states_at_fermi_level_per_eV_per_atom": 0.65, "unenhanced_sommerfeld_coefficient_mJ_per_K2_per_mol_of_atoms": 1.53, "density_g_per_cm3": 7.51, "volume_Å3_per_atom": 12.08, "magnetic_order": "antiferromagnetic", "kind_of_order_is_decided_in_this_method": true, "net_moment_μB_per_formula_unit": 0.0, "dimensions_of_bonding": 3, "is_polar": false, "nearest_neighbours_Å": {"V–N": 1.94, "V–Pd": 2.62}, "neighbours": {"V1": "2 N at 2.07 Å (167° apart), 3 Pd (2 at 2.75 and 1 at 2.84 Å) and 10 V (4 at 2.78, 2 at 2.82 and 4 at 2.90 Å)", "V2": "2 N at 1.94 Å (93° apart), 3 Pd (1 at 2.62 and 2 at 2.64 Å) and 9 V at 2.68 to 2.96 Å", "Pd": "9 V at 2.62 to 2.84 Å and 2 Pd at 2.82 Å", "N": "6 V (4 at 1.94 and 2 at 2.07 Å) [NV₆ octahedron, angles 87 to 93°]"}, "lowest_mixture_of_other_formulas": [{"formula": "V2N", "space_group": "P-31m", "share_of_atoms": 0.6, "formation_energy_eV_per_atom": -1.094, "structure_is_from": "the Materials Project"}, {"formula": "V3Pd2", "space_group": "I4/mmm", "share_of_atoms": 0.25, "formation_energy_eV_per_atom": -0.228, "structure_is_from": "OQMD"}, {"formula": "VPd2", "space_group": "Immm", "share_of_atoms": 0.15, "formation_energy_eV_per_atom": -0.314, "structure_is_from": "the Materials Project"}], "energy_above_that_mixture_meV_per_atom": 100}, "structure": {"cell": {"a": 2.821, "b": 10.401, "c": 8.234}, "sites": [["V", "4c", 0, 0.0231, 0.25], ["V", "8f", 0, 0.3733, 0.0282], ["Pd", "4c", 0, 0.7498, 0.25], ["N", "4a", 0, 0, 0]], "relaxed_in": "r²SCAN", "before_relaxation": {"source": "a calculated one from the Alexandria database", "space_group": "Cmcm", "cell": {"a": 2.837, "b": 10.505, "c": 8.241}, "sites": [["V", "4c", 0, 0.0228, 0.25], ["V", "8f", 0, 0.3747, 0.0282], ["Pd", "4c", 0, 0.7494, 0.25], ["N", "4a", 0, 0, 0]]}}, "notes_on_the_results": {"notes": ["In its magnetic order, a distortion strains the crystal by up to 0.4% and shifts atoms by up to 0.02 Å, which is averaged out in the structure that is given."]}, "run_times": {"relaxation_and_ground_state": ["The learned potential PET-OMat, first guess at the structure, which DFT may not use (10 atoms): 14 s on 4 vCPUs (AMD EPYC).", "r²SCAN single point, 12 runs (10 atoms): from 16 s (324 k-points, light settings) to 84 s (324 k-points, spin-polarised, light settings) on 4 vCPUs (Intel Xeon), summing to 9.2 min.", "r²SCAN single point, 15 runs (spin-polarised): from 18 s (10 atoms, 324 k-points, light settings) to 43 s (20 atoms, 160 k-points, light settings) on 16 vCPUs (Intel Xeon), summing to 7.2 min.", "r²SCAN relaxation, 3 runs: from 14 s (10 atoms, 432 k-points, 6 steps) to 66 s (20 atoms, 168 k-points, spin-polarised, 6 steps) on 16 vCPUs (Intel Xeon), summing to 99 s.", "r²SCAN single point with band energies (20 atoms, 400 k-points, bands at 309 k-points, spin-polarised): 92 s on 16 vCPUs (Intel Xeon).", "Together these used 3.4 vCPU-hours."]}}